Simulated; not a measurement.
{"formula": "BaSr2In6O12", "space_group": "P-6", "property": "refractive index and optical absorption", "method": {"name": "r²SCAN by independent particles, moved to HSE06's gap, without excitons, local fields, phonons or spin–orbit coupling", "program": "dft", "known_error": "In our tests on 54 crystals with direct gaps over 1.2 eV, it missed the refractive index measured below the gap by 3% on average, while Abbe numbers were about a quarter too high, and absorption near the edge was often only half the measured."}, "notes": ["The onsets share the error of HSE06's gap. In our tests on 31 oxides and halides of Zn, Cd, Ga, In, Ge, Sn or Sb, HSE06's gap was nearly always narrower than the measured one, by 0.55 eV on average.", "The remaining notes are on the crystal's structure and ground state.", "The gap in r²SCAN is typically 20 to 30% too narrow, by our tests."], "structure": {"cell": {"a": 9.996, "c": 3.313}, "sites": [["Ba", "1a", 0, 0, 0], ["Sr", "1c", "1/3", "2/3", 0], ["Sr", "1f", "2/3", "1/3", 0.5], ["In", "3j", 0.0016, 0.3506, 0], ["In", "3k", 0.3494, 0.3487, 0.5], ["O", "3j", 0.115, 0.8035, 0], ["O", "3j", 0.5223, 0.3969, 0], ["O", "3k", 0.1215, 0.52, 0.5], ["O", "3k", 0.2873, 0.104, 0.5]], "relaxed_in": "r²SCAN", "starting_structure": "a calculated one from the Materials Project"}, "values": {"refractive_index_at_long_wavelengths": 1.99, "electronic_permittivity": 3.97, "refractive_index_at_589_nm": 2.04, "refractive_index_at_589_nm_by_polarisation": {"across c": 2.03, "along c": 2.06}, "birefringence_at_long_wavelengths": 0.027, "birefringence_at_589_nm": 0.026, "abbe_number": 28, "onset_of_direct_absorption_at_1_per_μm_eV": 3.8, "onset_above_band_gap_eV": 0.34, "onset_of_direct_absorption_at_10_per_μm_eV": 4.49, "direct_absorption_at_589_nm_per_μm": 0, "efficiency_of_an_ideal_solar_cell_0.5_μm_thick_by_direct_absorption_percent": 0.5}, "ground_state": {"method": "r²SCAN", "program": "dft", "energy_above_hull_meV_per_atom": 18, "magnetic_order": "none"}, "notes_on_the_results": {"notes": ["Every transition is moved up by 0.89 eV, which makes the least direct gap 3.56 eV, as in HSE06. The band gap in HSE06 is 3.46 eV, and without phonons nothing is absorbed between the two.", "The transition across r²SCAN's least direct gap, at Γ, is weak: its Kane energy 2|p|²/m is 0.88 eV, as a mean over polarisations (1.3 across c and 0.00 along c). That is summed over the 2 transitions within about 0.03 eV of the lowest. The first transition at that point whose mean Kane energy is 1 eV or more lies 0.27 eV higher.", "Some polarisation reaches 1 per μm at 3.71 eV, and at 3.99 eV all of them do, a spread of 0.28 eV. By axis, it is first reached at 3.71 eV across c and 3.99 eV along c.", "Up to 11 eV, the mean ε₂, smoothed, has a peak of 4.3 at 9.5 eV.", "The remaining notes are on the crystal's structure and ground state.", "The crystal's relaxation began in space group P3 with 21 atoms in the primitive cell, and ended within 0.03 Å of the higher symmetry of space group P-6."]}, "run_times": {"this_property": ["HSE06 single point with band energies (21 atoms, 45 k-points, bands at 5 k-points): 41 s on 16 vCPUs (AMD EPYC).", "r²SCAN single point with independent-particle optics, 2 runs (21 atoms, 81 k-points): 50 s (1 k-point for the optics, 48 empty bands) and 46 min (78 empty bands) on 4 vCPUs (AMD EPYC).", "Together these used 3.3 vCPU-hours."]}}